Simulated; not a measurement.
{"formula": "SrPdSi2", "space_group": "Cmcm", "property": "orbital make-up of the electronic states", "method": {"name": "r²SCAN, with Löwdin's projections of the states", "program": "our DFT code", "known_error": "In our tests on 61 crystals, our DFT code and VASP agreed within 0.05 eV on a centre and 1 point on a share nine times in ten, but another choice of orbitals often changes a share by 10 to 60% of itself, and typically moves a centre by 0.1 eV, or by 0.3 for an early metal's d and 0.7 for a metal's p."}, "notes": ["Our DFT code projects the states on free atoms' orbitals, made orthogonal by Löwdin's method, and our own script averages over energy, so counts and shares are approximate.", "A shell's centre is the mean energy of the middle 80% of its filled states, over all its element's atoms, and its marks are the means around their 10% and 90% points. Its count includes its share of the bonds, so a formally empty shell has one too.", "Energies are from the Fermi level, and states are counted down to −12 eV, or −17 for Si 3p. A shell may have gaps between its marks, so its centre is a mean and needn't be a level. Weight in a distant band can pull a mark far out, and the centre too.", "Densities of states are of both spins, and are converged to about 5%, except beside narrow peaks and in dips. Those at the Fermi level are averaged over about 0.1 eV, so beside a steep edge they take in its tail.", "The rest of the states lies in shells that aren't named, such as most elements' outer s, or in no orbital, as between the atoms. Most metals' empty p shells aren't projected on, so their neighbours' counts and shares take in part of that weight.", "The empty d shell of Sr is projected on for the shares, and not for the counts.", "The d shell of Sr is wide enough to take in part of the neighbours' states, so its weight at the Fermi level can be too high."], "structure": {"cell": {"a": 4.419, "b": 17.749, "c": 4.099}, "sites": [["Sr", "4c", 0, 0.1057, 0.25], ["Pd", "4c", 0, 0.3217, 0.25], ["Si", "4c", 0, 0.4625, 0.25], ["Si", "4c", 0, 0.7519, 0.25]], "relaxed_in": "r²SCAN", "starting_structure": "a calculated one from the Alexandria database"}, "values": {"filled_shells": {"Pd 4d": {"electrons_per_atom": 9.3, "centre_eV": -4.05, "lower_mark_eV": -5.7, "upper_mark_eV": -2.3}, "Si 3p": {"electrons_per_atom": 3.1, "centre_eV": -3.02, "lower_mark_eV": -6.7, "upper_mark_eV": -0.6}}, "states_at_the_fermi_level_per_eV_per_atom": 0.41, "mean_states_per_eV_per_atom_in_ranges_from_the_fermi_level": {"−1.5 to 0 eV": 0.45, "−0.3 to 0 eV": 0.43, "0 to 0.3 eV": 0.39, "0 to 1.5 eV": 0.33}, "shares_at_the_fermi_level_percent": {"Si 3p": 48, "Sr 4d": 22, "Pd 4d": 16, "the rest": 14}, "states_at_the_fermi_level_per_eV_per_atom_of_its_element": {"Sr 4d": 0.36, "Pd 4d": 0.26, "Si 3p": 0.4}}, "ground_state": {"method": "r²SCAN", "program": "our DFT code", "energy_above_hull_meV_per_atom": 43, "magnetic_order": "none"}, "notes_on_the_results": {"notes": ["Within 1.5 eV of the Fermi level the density of states, per eV and atom and averaged over about 0.1 eV, is highest (0.51) at the lower end of that range. Within 1.5 eV of the Fermi level it is lowest (0.23) at the upper end of that range."]}, "run_times": {"this_property": ["Our DFT code, r²SCAN single point with density of states, 2 runs (8 atoms, 576 k-points, 3,600-point k-mesh for the density of states): 26 to 29 s each on 16 vCPUs (AMD EPYC).", "Of these, the runs added for the analysis of the shells (methods run: r²SCAN) used 7.7 vCPU-minutes.", "Of these, the runs added for the analysis of the Fermi level (methods run: r²SCAN) used 6.9 vCPU-minutes.", "A calculation may also rest on runs that weren't added for it."]}}